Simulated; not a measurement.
{"step": "Mo(Cp)* → Mo* + (Cp)*", "abbreviations": {"Cp": "cyclopentadienyl, C5H5"}, "face": "Mo₃Si(110)", "about": "Part of a network of reactions for the thermal atomic layer deposition of Mo3Si on itself. The slab was cut from the crystal at rev-vdW-DF2's lattice (a = 4.891 Å), and is 6.7 Å thick, with its lowest 44% of atoms held and Si outermost. In rev-vdW-DF2 it had the lowest surface energy of 15 endings of 5 low-index faces that aren't polar, each in its smallest cell, at chemical potentials midway between those of the film's equilibria with its two neighbouring solids. In rev-vdW-DF2's tests of this slab with Cl, CO and an adatom, a finer k-mesh than the energies' moved an energy of adsorption by up to 0.008 eV (0.5%), a wider cell (where the site was the same) by 0.005 eV (0.3%), and more held layers by 0.05 eV (3.1%), where the percentages are of those energies' mean size.", "method": "Plane-wave PAW DFT in our DFT code. rev-vdW-DF2 made the structures and vibrations, from starts that learned potentials proposed, and r²SCAN+rVV10, optB88-vdW and RPBE are single points on those structures. optB88-vdW is close kin to rev-vdW-DF2, so their agreement shows little, and RPBE has no dispersion, so it binds large fragments too weakly. A star marks what is adsorbed. Each fragment is alone in its cell on a clean face, where a film that grows is crowded and rough. Energies are electronic, with no zero-point energy unless they say so. The slab is Mo48Si24, with its lowest 32 atoms held, in a cell of 1.35 nm² by 25 Å, with a dipole correction. Its k-mesh is 2×2 shifted for structures and 3×3 shifted for energies, which are extrapolated from a Gaussian smearing of 0.2 eV. Each energy had a search for lower electronic states. rev-vdW-DF2's also tested for a magnet, and the other methods have spin only where it found one. Wavenumbers are with the slab held still, so by the reduced mass the stretch of a bond to one of its atoms is too low, by up to about half where that atom is much the lighter. Reactants and products are each at their lowest found, and apart, from runs that aren't among those timed here. Atoms count as bonded within 1.22 times the sum of their covalent radii plus 0.1 Å, and hollows of different stacking aren't told apart.", "search": "The learned potential PET-MAD began 32 scans, and refined the lowest, which it also tried at 24 other places. Another learned potential climbed from 32 copies of the lowest tops. DFT tried 2 of the lowest paths, and a lower one may exist. Moves between sites and conformers are taken to be faster than the step. One calculator jumped between all these structures, which is the likely cause of any warning on its trajectory's energy.", "known_errors": ["Against 15 barriers of small molecules on Ru, Rh, Ir and NiAl, derived from measurements (three are those of functionals that match molecular beams, one of them RPBE), the mean absolute error was 0.41 eV (46% of the mean size) in rev-vdW-DF2, 0.50 (55%) in r²SCAN+rVV10, 0.35 (39%) in optB88-vdW and 0.16 (18%) in RPBE. On average rev-vdW-DF2 put the 7 from the gas 0.56 eV (77%) too low, the 5 splittings on the surface 0.29 eV (31%) too low and the 3 recombinations 0.28 eV (22%) too high. In rev-vdW-DF2, 29 differences between them of over 0.2 eV (0.87 on average) were 58% off, and 86% had the right sign. So rev-vdW-DF2 missed our pass mark (0.2 eV and 25%, with differences under 50% off and 85% right in sign). RPBE met it. Trends between faces are barely tested. No measured case had a halogen, a precursor or a large ligand, or was on Mo or a silicide.", "In all 26 whole reactions that were checked against tabulated enthalpies (of metal halides, carbonyls and RuO₄), all four methods put the way from the gaseous precursor to the film too far uphill, by a mean 1.6 to 1.9 eV a molecule (47% to 57% of the mean size). Their spread doesn't show this error, and how it's shared among the steps is unknown.", "A random 162 steps were searched again on PET-MAD alone, about three times as hard and from another seed. In rev-vdW-DF2 its top was over 0.1 eV lower (about 14% of a typical barrier) in 24, and that much higher in 11. Only 10 of the lower ones were converged saddles that lead to the products, and those were at most 0.5 eV lower.", "As a test of the program alone, VASP made r²SCAN+rVV10 single points on the same structures for 1099 steps of smaller fragments without spin. Its barriers differed from our DFT code's by a mean 0.004 eV (0.6% of their mean size), and by at most 0.03."], "outcome": "The top is a saddle that was converged on DFT's forces, with a negative curvature along its mode. DFT relaxations from its two sides gave the structures before and after it. Those could stop at 0.05 eV/Å, so either may be a shelf and no true minimum.", "top_above_the_reactants_eV": {"rev-vdW-DF2": 2.56, "r²SCAN+rVV10": 2.78, "optB88-vdW": 2.5, "RPBE": 2.75, "range": "0.28 eV, 11% of their mean size (0.28 eV without RPBE)"}, "reaction_energy_eV": {"rev-vdW-DF2": 2.14, "r²SCAN+rVV10": 2.29, "optB88-vdW": 2.08, "RPBE": 2.23, "range": "0.21 eV, 10% of their mean size (0.21 eV without RPBE)", "signs": "agree"}, "rates": {"about": "By transition-state theory, at kT/h over the highest in free energy of the top and the two sides, with no tunnelling, diffusion or count of equivalent paths. Where two fragments meet, a constant is per site, and is to be multiplied by both coverages. The adsorbate's atoms vibrate harmonically on a rigid slab, with imaginary modes and those under 50 cm⁻¹ raised to that, which understates the entropy of what is loosely bound.", "°C": [200, 300, 400], "forward": {"rev-vdW-DF2_zero_point_change_to_the_top_eV": -0.08, "rev-vdW-DF2_prefactor_over_the_top_at_300_°C_per_s": "7.1e+12", "log10_rate_constant_per_s": {"rev-vdW-DF2": [-13.6, -8.9, -5.6], "r²SCAN+rVV10": [-16.0, -10.9, -7.3], "optB88-vdW": [-12.9, -8.4, -5.2], "RPBE": [-15.7, -10.6, -7.1], "range": [3.1, 2.5, 2.1], "range_without_RPBE": [3.1, 2.5, 2.1]}}, "backward": {"rev-vdW-DF2_zero_point_change_to_the_top_eV": -0.04, "rev-vdW-DF2_prefactor_over_the_top_at_300_°C_per_s": "5.7e+12", "log10_rate_constant_per_s": {"rev-vdW-DF2": [8.8, 9.5, 10.0], "r²SCAN+rVV10": [8.0, 8.8, 9.5], "optB88-vdW": [8.8, 9.5, 10.0], "RPBE": [7.7, 8.6, 9.2], "range": [1.1, 0.9, 0.8], "range_without_RPBE": [0.8, 0.7, 0.5]}}}, "in_rev-vdW-DF2": {"apart": {"Mo(Cp)*": "Mo to 3 Mo and 3 Si", "Mo*": "Mo to 3 Mo and 3 Si", "(Cp)*": "C to 1 Mo; C to 1 Si"}, "along_the_path": {"before": {"eV_against_the_top_on_the_structures_mesh": -2.52, "parting_Mo1–C2_Å": 2.37, "bonded": "Mo to 3 Mo and 3 Si"}, "top": {"eV_against_the_top_on_the_structures_mesh": 0.0, "parting_Mo1–C2_Å": 3.02, "bonded": "Mo to 3 Mo and 3 Si; C to 1 Mo"}, "after": {"eV_against_the_top_on_the_structures_mesh": -0.24, "parting_Mo1–C2_Å": 3.56, "bonded": "Mo to 3 Mo and 3 Si; C to 1 Si; C to 1 Mo"}}, "at_the_top": {"bonds_to_the_slab_Å": {"Mo1–Mo(s)": [2.35, 2.76, 2.81], "Mo1–Si(s)": [2.56, 2.65, 2.75], "C6–Mo(s)": [2.65]}, "own_bonds_Å": {"C2–C4": 1.43, "C4–C6": 1.41, "C6–C8": 1.46, "C2–C10": 1.42, "C8–C10": 1.41}, "bader_charge_e": -0.17, "bader_charges_e": {"Mo1": 0.2, "C2": -0.14, "C4": -0.08, "C6": -0.17, "C8": -0.15, "C10": -0.04}, "work_function_eV": {"clean": 4.7, "with_it": 4.3}, "d_band_centre_of_the_bonded_atoms_when_clean_eV": -0.34, "largest_move_of_a_slab_atom_Å": 0.18, "wavenumbers_cm-1": "26i 59 79 89 117 145 174 198 202 544 565 636 702 727 805 813 831 857 964 990 1036 1044 1091 1230 1324 1331 1399 1404 3018 3086 3098 3127 3133", "structure_Å": "Mo1 0.00 0.00 0.81; C2 -2.38 0.30 2.66; H3 -1.38 0.54 3.06; C4 -3.40 1.26 2.38; H5 -3.28 2.34 2.43; C6 -4.60 0.57 2.09; H7 -5.59 1.01 2.17; C8 -4.30 -0.86 2.18; H9 -5.04 -1.65 2.24; C10 -2.96 -0.99 2.58; H11 -2.44 -1.94 2.77; Mo(s) -0.54 1.26 -1.59; Mo(s) 1.48 -0.18 -1.57; Mo(s) -1.01 -1.53 -0.66; Si(s) 1.47 1.96 0.08; Si(s) -2.46 0.53 0.00; Si(s) 1.38 -2.28 0.12; Mo(s) -4.91 1.25 -0.44"}}, "run_times": ["a search for a fragment's poses with the learned potential PET-MAD (83 atoms): 507 s on 16 vCPUs (Intel Xeon).", "a search for a step's saddles with the learned potential PET-MAD (83 atoms): 1,749 s on 16 vCPUs (Intel Xeon).", "rev-vdW-DF2 search for a saddle and its ends in our DFT code, with the learned potential PET-MAD choosing the steps, 2 runs (83 atoms): 1,108 to 1,662 s each on 16 vCPUs (Intel Xeon).", "rev-vdW-DF2 relaxation of a slab in our DFT code (72 atoms): 31 s on 16 vCPUs (AMD EPYC).", "rev-vdW-DF2 single point on a slab in our DFT code, with a search for lower electronic states, 3 runs (72 to 83 atoms): 15 to 698 s each on 16 vCPUs (AMD EPYC).", "r²SCAN+rVV10 single point on a slab in our DFT code, with a search for lower electronic states, 2 runs (72 to 83 atoms): 108 to 159 s each on 16 vCPUs (AMD EPYC).", "optB88-vdW single point on a slab in our DFT code, with a search for lower electronic states, 2 runs (72 to 83 atoms): 43 to 83 s each on 16 vCPUs (AMD EPYC).", "RPBE single point on a slab in our DFT code, with a search for lower electronic states, 2 runs (72 to 83 atoms): 35 to 52 s each on 16 vCPUs (AMD EPYC).", "searches for saddles and their ends with a learned potential, and not DFT (83 atoms): 43 s on one shared H100.", "rev-vdW-DF2 force constants of an adsorbate by finite differences in our DFT code, 2 runs (83 atoms): 640 to 1,004 s each on 16 vCPUs (AMD EPYC, Intel Xeon)."]}